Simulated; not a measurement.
{"formula": "CuGaI2Br2", "space_group": "P1", "property": "orbital make-up of the electronic states", "method": {"name": "r²SCAN+rVV10, with Löwdin's projections of the states", "program": "our DFT code", "known_error": "In our tests on 61 crystals, our DFT code and VASP agreed within 0.05 eV on a centre and 1 point on a share nine times in ten, but another choice of orbitals often changes a share by 10 to 60% of itself, and typically moves a centre by 0.1 eV, or by 0.3 for an early metal's d and 0.7 for a metal's p."}, "notes": ["Our DFT code projects the states on free atoms' orbitals, made orthogonal by Löwdin's method, and our own script averages over energy, so counts and shares are approximate.", "A shell's centre is the mean energy of the middle 80% of its filled states, over all its element's atoms, and its marks are the means around their 10% and 90% points. Its count includes its share of the bonds, so a formally empty shell has one too.", "The shares of the highest filled and the lowest empty state are means over any states that are degenerate with them. Those within 0.3 eV can differ, since a flatter band nearby can outweigh that state.", "The rest of the states lies in shells that aren't named, such as most elements' outer s, or in no orbital, as between the atoms. Most metals' empty p shells aren't projected on, so their neighbours' counts and shares take in part of that weight.", "These states are calculated without spin–orbit coupling, which would split Br 4p and I 5p.", "The remaining notes are on the crystal's structure and ground state.", "r²SCAN binds monovalent Cu in halides too weakly against divalent Cu and the metal, by 0.3 to 0.5 eV for each Cu atom in our tests against measurement. So it makes the real CuCl, CuBr and CuI unstable, and halides with less Cu too stable.", "r²SCAN+rVV10 puts Cu's and Ag's filled d levels too high, so such a compound's gap is typically 1 to 2 eV too narrow, and can close."], "structure": {"cell": {"a": 5.846, "b": 5.867, "c": 6.816, "alpha": 114.3, "beta": 113.63, "gamma": 90.45}, "sites": [["Cu", "1a", 0, 0, 0], ["Ga", "1a", 0.7553, 0.2359, 0.5004], ["I", "1a", 0.138, 0.6125, 0.7552], ["I", "1a", 0.3856, 0.3739, 0.2442], ["Br", "1a", 0.6378, 0.1209, 0.7476], ["Br", "1a", 0.8658, 0.8814, 0.2507]], "relaxed_in": "r²SCAN+rVV10", "starting_structure": "a calculated one from the Open Quantum Materials Database"}, "values": {"filled_shells": {"Cu 3d": {"electrons_per_atom": 9.9, "centre_eV": -0.78, "lower_mark_eV": -2.7, "upper_mark_eV": -0.2}, "Ga 4s": {"electrons_per_atom": 1.0, "centre_eV": -7.85, "lower_mark_eV": -14.7, "upper_mark_eV": -5.2}, "Ga 4p": {"electrons_per_atom": 1.7, "centre_eV": null, "lower_mark_eV": null, "upper_mark_eV": -2.4}, "I 5p": {"electrons_per_atom": 5.2, "centre_eV": -2.55, "lower_mark_eV": -4.6, "upper_mark_eV": -0.7}, "Br 4p": {"electrons_per_atom": 5.3, "centre_eV": -3.23, "lower_mark_eV": -5.2, "upper_mark_eV": -1.4}}, "shares_within_0.3_eV_of_the_valence_band_top_percent": {"Cu 3d": 66, "I 5p": 21, "Br 4p": 11, "Ga 4p": 1, "the rest": 2}, "shares_within_0.3_eV_of_the_conduction_band_bottom_percent": {"Ga 4s": 41, "I 5p": 27, "Br 4p": 19, "Cu 3d": 2, "the rest": 11}, "shares_of_the_highest_filled_state_percent": {"Cu 3d": 56, "I 5p": 24, "Br 4p": 18, "Ga 4p": 1, "the rest": 1}, "shares_of_the_lowest_empty_state_percent": {"Ga 4s": 39, "I 5p": 22, "Br 4p": 16, "Cu 3d": 1, "the rest": 22}}, "ground_state": {"method": "r²SCAN+rVV10", "program": "our DFT code", "energy_above_hull_meV_per_atom": 6, "magnetic_order": "none"}, "notes_on_the_results": {"notes": ["Part of Ga 4p lies far down, among the s bands, which pull its lower mark down to −14.9 eV, and can pull its centre too, which comes out at −6.53 eV, so neither is given as a value.", "Energies are from the valence-band top, and states are counted down to −12 eV, or −17 for Ga 4s, Ga 4p, I 5p and Br 4p. A shell may have gaps between its marks, so its centre is a mean and needn't be a level. Weight in a distant band can pull a mark far out, and the centre too."]}, "run_times": {"this_property": ["Our DFT code, r²SCAN+rVV10 single point with density of states (6 atoms, 5×5×5 k-mesh, 1,210-point k-mesh for the density of states): 39 s on 16 vCPUs (AMD EPYC)."]}}